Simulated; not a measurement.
{"formula": "BaAg8S5", "space_group": "P2_1/m", "property": "orbital make-up of the electronic states", "method": {"name": "r²SCAN, with Löwdin's projections of the states", "program": "our DFT code", "known_error": "In our tests on 61 crystals, our DFT code and VASP agreed within 0.05 eV on a centre and 1 point on a share nine times in ten, but another choice of orbitals often changes a share by 10 to 60% of itself, and typically moves a centre by 0.1 eV, or by 0.3 for an early metal's d and 0.7 for a metal's p."}, "notes": ["Our DFT code projects the states on free atoms' orbitals, made orthogonal by Löwdin's method, and our own script averages over energy, so counts and shares are approximate.", "A shell's centre is the mean energy of the middle 80% of its filled states, over all its element's atoms, and its marks are the means around their 10% and 90% points. Its count includes its share of the bonds, so a formally empty shell has one too.", "Energies are from the valence-band top, and states are counted down to −12 eV, or −17 for Ba 5p and S 3p. A shell may have gaps between its marks, so its centre is a mean and needn't be a level. Weight in a distant band can pull a mark far out, and the centre too.", "The shares of the highest filled and the lowest empty state are means over any states that are degenerate with them. Those within 0.3 eV can differ, since a flatter band nearby can outweigh that state.", "The empty d shell of Ba is projected on for the shares, and not for the counts.", "The d shell of Ba is wide enough to take in part of the neighbours' states, so its weight in the filled states can be too high.", "These states are calculated without spin–orbit coupling, which would split Ba 5p.", "The remaining notes are on the crystal's structure and ground state.", "r²SCAN puts Cu's and Ag's filled d levels too high, so such a compound's gap is typically 0.6 to 1.1 eV too narrow, and can close."], "caution": "Some of these results are doubtful; see the notes after them.", "values": {"filled_shells": {"Ag 4d": {"electrons_per_atom": 9.8, "centre_eV": -4.21, "lower_mark_eV": -5.5, "upper_mark_eV": -2.6}, "Ba 5p": {"electrons_per_atom": 6.0, "centre_eV": -13.19, "lower_mark_eV": -13.9, "upper_mark_eV": -12.5}, "S 3p": {"electrons_per_atom": 5.0, "centre_eV": -3.18, "lower_mark_eV": -5.8, "upper_mark_eV": -1.0}}, "shares_within_0.3_eV_of_the_valence_band_top_percent": {"S 3p": 62, "Ag 4d": 30, "Ba 5d": 1, "the rest": 7}, "shares_within_0.3_eV_of_the_conduction_band_bottom_percent": {"S 3p": 24, "Ag 4d": 14, "Ba 5d": 1, "the rest": 61}, "shares_of_the_highest_filled_state_percent": {"S 3p": 66, "Ag 4d": 29, "Ba 5d": 1, "the rest": 5}, "shares_of_the_lowest_empty_state_percent": {"S 3p": 18, "Ag 4d": 16, "Ba 5d": 1, "the rest": 65}}, "structure": {"cell": {"a": 7.863, "b": 17.432, "c": 9.006, "beta": 108.35}, "sites": [["Ag", "2a", 0, 0, 0], ["Ag", "2d", 0.5, 0, 0.5], ["Ag", "4f", 0.0654, 0.1614, 0.8733], ["Ag", "4f", 0.0628, 0.0047, 0.3525], ["Ag", "4f", 0.1115, 0.1608, 0.543], ["Ag", "4f", 0.1228, 0.1627, 0.221], ["Ag", "4f", 0.2464, 0.5979, 0.9219], ["Ag", "4f", 0.3141, 0.0477, 0.7859], ["Ag", "4f", 0.3691, 0.0479, 0.15], ["Ba", "2e", 0.5707, 0.25, 0.7499], ["Ba", "2e", 0.6079, 0.25, 0.2899], ["S", "2e", 0.8868, 0.25, 0.0708], ["S", "2e", 0.9155, 0.25, 0.6247], ["S", "4f", 0.2195, 0.5707, 0.638], ["S", "4f", 0.2279, 0.5736, 0.2015], ["S", "4f", 0.3756, 0.135, 0.4569], ["S", "4f", 0.404, 0.1512, 0.975]], "relaxed_in": "r²SCAN", "starting_structure": "a measured one from the Crystallography Open Database"}, "ground_state": {"method": "r²SCAN", "program": "our DFT code", "energy_above_hull_meV_per_atom": 0, "magnetic_order": "none"}, "notes_on_the_results": {"notes": ["Ba 5p nowhere holds most of the states, so it has no band of its own.", "The rest of the states lies in shells that aren't named, such as most elements' outer s, or in no orbital, as between the atoms. At the conduction-band bottom it is so large that the named shells are a poor description. Most metals' empty p shells aren't projected on, so their neighbours' counts and shares take in part of that weight."]}, "run_times": {"this_property": ["Our DFT code, r²SCAN single point with density of states, 2 runs (56 atoms, 48 k-points, 224-point k-mesh for the density of states): 9.3 to 12 min each on 16 vCPUs (AMD EPYC).", "Of these, the runs added for the analysis of the shells (methods run: r²SCAN) used 2.5 vCPU-hours.", "Of these, the runs added for the analysis of the band edges (methods run: r²SCAN) used 3.1 vCPU-hours.", "A calculation may also rest on runs that weren't added for it."]}}